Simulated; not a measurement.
{"formula": "NaZn2GaS4", "space_group": "I-42m", "property": "relaxed structure and formation energy", "method": {"name": "r²SCAN", "program": "dft", "known_error": "On compounds other than oxides and halides in our tests, it missed measured formation enthalpies by 0.06 eV per atom and volumes by 1.6% on average. Its competing phases and elements may have used any of our builds. Put on one zero, their energies agreed within 0.13 meV per atom in nine of ten, but about one magnetic run in fifty ended in another state."}, "notes": ["A learned potential took the relaxation's first steps, and DFT finished it. No distortion of lower symmetry was looked for, except any that an order of spins or orbitals brings, so the crystal may be unstable against one.", "The hull is built from a list of measured and predicted phases of these elements, in the same method. Most of those were relaxed by a learned potential and then loosely by DFT, which in a few left the potential's cell as it was.", "The formation energy is relative to bcc Na, hcp Zn, α-Ga and orthorhombic S₈.", "Our list of phases has no other structure of this formula, so none was compared.", "The gap in r²SCAN is typically 20 to 30% too narrow, by our tests."], "values": {"formation_energy_eV_per_atom": -1.01, "energy_above_hull_meV_per_atom": 48, "cohesive_energy_eV_per_atom": 3.34, "band_gap_eV": 2.69, "gap_is_direct": true, "least_direct_gap_eV": 2.69, "density_g_per_cm3": 3.44, "volume_Å3_per_atom": 21.21, "magnetic_order": "none", "dimensions_of_bonding": 3, "is_polar": false, "nearest_neighbours_Å": {"Ga–S": 2.28, "Zn–S": 2.37, "Na–S": 2.63}, "neighbours": {"Na": "4 S at 2.63 Å [NaS₄ tetrahedron, angles 106 to 116°]", "Zn": "4 S at 2.37 Å [ZnS₄ tetrahedron, angles 105 to 118°]", "Ga": "4 S at 2.28 Å [GaS₄ tetrahedron, angles 105 to 112°]", "S": "1 Ga at 2.28 Å, 2 Zn at 2.37 Å and 1 Na at 2.63 Å"}, "shortest_distances_of_other_pairs_Å": {"Na–Zn": 3.86, "Zn–Ga": 3.86}, "lowest_mixture_of_other_formulas": [{"formula": "ZnS", "space_group": "F-43m", "share_of_atoms": 0.5, "formation_energy_eV_per_atom": -0.982, "structure_is_from": "the Materials Project"}, {"formula": "NaGaS2", "space_group": "I-42d", "share_of_atoms": 0.5, "formation_energy_eV_per_atom": -1.134, "structure_is_by_analogy": true}], "energy_above_that_mixture_meV_per_atom": 48}, "structure": {"cell": {"a": 5.712, "c": 10.401}, "sites": [["Na", "2a", 0, 0, 0], ["Zn", "4d", 0, 0.5, 0.25], ["Ga", "2b", 0, 0, 0.5], ["S", "8i", 0.2237, 0.2237, 0.3668]], "relaxed_in": "r²SCAN", "before_relaxation": {"source": "a calculated one from the Alexandria database", "space_group": "I-42m", "cell": {"a": 5.762, "c": 10.522}, "sites": [["Na", "2a", 0, 0, 0], ["Zn", "4d", 0, 0.5, 0.25], ["Ga", "2b", 0, 0, 0.5], ["S", "8i", 0.224, 0.224, 0.367]]}}, "notes_on_the_results": {"notes": ["Through its 4 S, Na shares corners with 8 Zn and 4 Ga. Through its 4 S, Zn shares corners with 4 Na, 4 Zn (Zn–S–Zn 117°) and 4 Ga. Through its 4 S, Ga shares corners with 4 Na and 8 Zn.", "No moments survive from a start with parallel spins.", "The band gap is direct, at Γ."]}, "run_times": {"relaxation_and_ground_state": ["The learned potential PET-MAD, first guess at the structure, which DFT may not use (8 atoms): 13 s on 4 vCPUs (AMD EPYC).", "r²SCAN single point, 2 runs (8 atoms): 13 s (245 k-points) and 18 s (75 k-points, spin-polarised) on 4 vCPUs (Intel Xeon).", "r²SCAN relaxation (8 atoms, 75 k-points, 4 steps): 18 s on 4 vCPUs (Intel Xeon).", "r²SCAN single point with band energies, 2 runs (8 atoms, 75 k-points): 10 s (bands at 3 k-points) and 13 s (bands at 38 k-points) on 4 vCPUs (Intel Xeon).", "Together these used 5.7 vCPU-minutes."]}}